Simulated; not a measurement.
{"formula": "Rh5GeSi2", "space_group": "Pbam", "property": "orbital make-up of the electronic states", "method": {"name": "r²SCAN, with Löwdin's projections of the states", "program": "our DFT code", "known_error": "In our tests on 61 crystals, our DFT code and VASP agreed within 0.05 eV on a centre and 1 point on a share nine times in ten, but another choice of orbitals often changes a share by 10 to 60% of itself, and typically moves a centre by 0.1 eV, or by 0.3 for an early metal's d and 0.7 for a metal's p."}, "notes": ["Our DFT code projects the states on free atoms' orbitals, made orthogonal by Löwdin's method, and our own script averages over energy, so counts and shares are approximate.", "A shell's centre is the mean energy of the middle 80% of its filled states, over all its element's atoms, and its marks are the means around their 10% and 90% points. Its count includes its share of the bonds, so a formally empty shell has one too.", "Energies are from the Fermi level, and states are counted down to −12 eV, or −17 for Ge 4s, Ge 4p and Si 3p. A shell may have gaps between its marks, so its centre is a mean and needn't be a level. Weight in a distant band can pull a mark far out, and the centre too.", "Densities of states are of both spins, and are converged to about 5%, except beside narrow peaks and in dips. Those at the Fermi level are averaged over about 0.1 eV, so beside a steep edge they take in its tail.", "The rest of the states lies in shells that aren't named, such as most elements' outer s, or in no orbital, as between the atoms. Most metals' empty p shells aren't projected on, so their neighbours' counts and shares take in part of that weight."], "structure": {"cell": {"a": 5.393, "b": 10.442, "c": 3.873}, "sites": [["Rh", "2a", 0, 0, 0], ["Rh", "4g", 0.1681, 0.2868, 0], ["Rh", "4h", 0.1668, 0.6123, 0.5], ["Ge", "2c", 0, 0.5, 0], ["Si", "4h", 0.0865, 0.8415, 0.5]], "relaxed_in": "r²SCAN", "starting_structure": "a calculated one, made by putting other elements into a structure from the Materials Project or the Crystallography Open Database and relaxing it with the learned potential PET-OMat"}, "values": {"filled_shells": {"Rh 4d": {"electrons_per_atom": 8.4, "centre_eV": -3.04, "lower_mark_eV": -5.7, "upper_mark_eV": -1.0}, "Ge 4s": {"electrons_per_atom": 1.3, "centre_eV": -10.05, "lower_mark_eV": -11.2, "upper_mark_eV": -5.6}, "Ge 4p": {"electrons_per_atom": 2.7, "centre_eV": -4.57, "lower_mark_eV": -6.8, "upper_mark_eV": -1.6}, "Si 3p": {"electrons_per_atom": 2.5, "centre_eV": -4.8, "lower_mark_eV": -6.9, "upper_mark_eV": -1.9}}, "states_at_the_fermi_level_per_eV_per_atom": 0.53, "mean_states_per_eV_per_atom_in_ranges_from_the_fermi_level": {"−1.5 to 0 eV": 0.71, "−0.3 to 0 eV": 0.55, "0 to 0.3 eV": 0.46, "0 to 1.5 eV": 0.39}, "shares_at_the_fermi_level_percent": {"Rh 4d": 82, "Si 3p": 7, "Ge 4p": 5, "Ge 4s": 1, "the rest": 6}, "states_at_the_fermi_level_per_eV_per_atom_of_its_element": {"Rh 4d": 0.7, "Ge 4s": 0.022, "Ge 4p": 0.21, "Si 3p": 0.14}}, "ground_state": {"method": "r²SCAN", "program": "our DFT code", "energy_above_hull_meV_per_atom": 60, "magnetic_order": "none"}, "notes_on_the_results": {"notes": ["Within 1.5 eV of the Fermi level the density of states, per eV and atom and averaged over about 0.1 eV, is highest (1.33) at the lower end of that range. Within 1.5 eV of the Fermi level it is lowest (0.20) at +0.45 eV."]}, "run_times": {"this_property": ["Our DFT code, r²SCAN single point with density of states (16 atoms, 252 k-points, 1,428-point k-mesh for the density of states): 61 s on 16 vCPUs (Intel Xeon)."]}}